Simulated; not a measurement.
{"formula": "NaPbI3", "space_group": "R3c", "property": "relaxed structure and formation energy", "method": {"name": "r²SCAN+rVV10", "program": "dft"}, "notes": ["A learned potential took the relaxation's first steps, and DFT finished it. No distortion of lower symmetry was looked for, except any that an order of spins or orbitals brings, so the crystal may be unstable against one.", "The values with spin–orbit coupling rest on a further run, with no atom moved. All the others leave it out. In our tests on four compounds of Pb, formation energies lay 0.12 eV per atom below measured enthalpies on average without the coupling, and 0.03 below with it.", "The hull is built from a list of measured and predicted phases of these elements, in the same method. Most of those were relaxed by a learned potential and then loosely by DFT, which in a few left the potential's cell as it was.", "Without spin–orbit coupling, which lowers free atoms of Tl, Pb, Bi and Po, the cohesive energy is too high.", "The formation energy is relative to bcc Na, fcc Pb and solid I₂.", "Without spin–orbit coupling, the gap in r²SCAN+rVV10 of a halide of Tl or Pb is typically about 10% too narrow.", "With spin–orbit coupling a gap in r²SCAN+rVV10 is usually too narrow, so it needn't be nearer the real one than the gap without."], "values": {"formation_energy_eV_per_atom": -0.999, "energy_above_hull_meV_per_atom": 29, "cohesive_energy_eV_per_atom": 2.72, "band_gap_eV": 2.62, "gap_is_direct": false, "least_direct_gap_eV": 2.68, "density_g_per_cm3": 5.07, "volume_Å3_per_atom": 40.06, "magnetic_order": "none", "formation_energy_with_spin_orbit_eV_per_atom": -0.941, "band_gap_with_spin_orbit_eV": 1.64, "least_direct_gap_with_spin_orbit_eV": 1.64, "dimensions_of_bonding": 3, "is_polar": true, "nearest_neighbours_Å": {"Na–I": 3.13, "Pb–I": 3.21}, "neighbours": {"Na": "6 I (3 at 3.13 and 3 at 3.22 Å) [NaI₆ octahedron, angles 85 to 95°]", "Pb": "6 I (3 at 3.21 and 3 at 3.25 Å) [PbI₆ octahedron, angles 84 to 97°]", "I": "2 Na at 3.13 and 3.22 Å and 2 Pb at 3.21 and 3.25 Å"}, "lowest_mixture_of_other_formulas": [{"formula": "PbI2", "space_group": "P6_3mc", "share_of_atoms": 0.6, "formation_energy_eV_per_atom": -0.732, "structure_is_from": "the Materials Project"}, {"formula": "NaI", "space_group": "Fm-3m", "share_of_atoms": 0.4, "formation_energy_eV_per_atom": -1.472, "structure_is_from": "the Materials Project"}], "energy_above_that_mixture_meV_per_atom": 29}, "structure": {"cell": {"a": 7.953, "c": 21.935}, "sites": [["Na", "6a", 0, 0, 0], ["Pb", "6a", 0, 0, 0.1858], ["I", "18b", 0.0096, 0.3203, 0.0918]], "relaxed_in": "r²SCAN+rVV10", "before_relaxation": {"source": "a calculated one, made by putting other elements into a structure from the Materials Project or the Crystallography Open Database and relaxing it with the learned potential PET-OMat", "space_group": "R3c", "cell": {"a": 8.17, "c": 22.199}, "sites": [["Na", "6a", 0, 0, 0], ["Pb", "6a", 0, 0, 0.1903], ["I", "18b", 0.0031, 0.3097, 0.0958]]}}, "notes_on_the_results": {"notes": ["Through its 6 I, Na shares a face with 1 Pb, edges with 3 Pb, and corners with 6 Na (Na–I–Na 135°) and 3 Pb. Through its 6 I, Pb shares a face with 1 Na, edges with 3 Na, and corners with 3 Na and 6 Pb (Pb–I–Pb 131°).", "Another structure of this formula, one from Alexandria in space group P2_1/m, lies 3 meV per atom below the crystal, which counts as a tie, and its volume is about 2% smaller.", "No moments survive from a start with parallel spins.", "The band gap is indirect, from Γ to the zone-boundary point k = (0, 0.5, 1). The least direct gap lies at Γ. Here k is in the reciprocal axes of the conventional cell."], "on_the_method": {"known_error": "On compounds with a large volume per atom in our tests, it missed measured formation enthalpies by 0.06 eV per atom and volumes by 1.7% on average. Its competing phases and elements may have used any of our builds. Put on one zero, their energies agreed within 0.13 meV per atom in nine of ten, but about one magnetic run in fifty ended in another state."}}, "run_times": {"relaxation_and_ground_state": ["The learned potential PET-MAD, first guess at the structure, which DFT may not use (10 atoms): 11 s on 4 vCPUs (AMD EPYC).", "r²SCAN+rVV10 single point, 2 runs (10 atoms): 5 s (16 k-points) and 11 s (25 k-points, spin-polarised) on 4 vCPUs.", "r²SCAN+rVV10 relaxation, 2 runs (10 atoms): 24 s (25 k-points, 7 steps) and 27 s (100 k-points, 2 steps) on 4 vCPUs (Intel Xeon 6975P-C).", "r²SCAN+rVV10 single point with band energies, 2 runs (10 atoms, 3×3×3 k-mesh): 24 s (bands at 39 k-points) and 25 s (bands at 22 k-points) on 4 vCPUs (Intel Xeon).", "r²SCAN+rVV10+SOC single point with band energies (10 atoms, 16 k-points, bands at 10 k-points): 65 s on 4 vCPUs (Intel Xeon Platinum 8488C).", "r²SCAN+rVV10+SOC single point with band energies (10 atoms, 16 k-points, with a search for the band edges over many further k-points): 8 s on 16 vCPUs (AMD EPYC).", "Together these used 15 vCPU-minutes."]}}